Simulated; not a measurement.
{"formula": "MnGe", "space_group": "P2_13", "property": "relaxed structure and formation energy", "method": {"name": "r²SCAN", "program": "dft", "known_error": "On magnetic metals in our tests, it missed measured formation enthalpies by 0.08 eV per atom and volumes by 2% on average."}, "notes": ["A learned potential took the relaxation's first steps, and DFT finished it. No distortion of lower symmetry was looked for, except any that an order of spins or orbitals brings, so the crystal may be unstable against one.", "The hull is built from a list of measured and predicted phases of these elements, in the same method. Most of those were relaxed by a learned potential and then loosely by DFT, which in a few left the potential's cell as it was.", "In our tests the cohesive energies of 22 transition metals missed by 0.4 eV per atom on average, and a compound carries its elements' errors in proportion.", "The states at the Fermi level are averaged over about 0.1 eV.", "The formation energy is relative to antiferromagnetic δ-Mn (lower in r²SCAN than its usual form) and diamond Ge.", "A real form can lie above another if it is made at high pressure or temperature. DFT can also misrank two forms, as r²SCAN puts rutile above anatase, and hcp Co above bcc.", "A non-collinear magnetic order, of which none was calculated, may be lower.", "r²SCAN can give a metal moments that are too large, or that the real one lacks, and can choose the wrong order.", "r²SCAN's large moments on Mn made several metals' volumes over 5% too large in our tests."], "caution": "Some of these results are doubtful; see the notes after them.", "values": {"formation_energy_eV_per_atom": -0.067, "energy_above_hull_meV_per_atom": 88, "cohesive_energy_eV_per_atom": 3.62, "band_gap_eV": 0.0, "states_at_fermi_level_per_eV_per_atom": 0.41, "unenhanced_sommerfeld_coefficient_mJ_per_K2_per_mol_of_atoms": 0.96, "density_g_per_cm3": 7.4, "volume_Å3_per_atom": 14.31, "magnetic_order": "antiferromagnetic", "kind_of_order_is_decided_in_this_method": true, "net_moment_μB_per_formula_unit": 0.0, "dimensions_of_bonding": 3, "is_polar": false, "nearest_neighbours_Å": {"Mn–Ge": 2.47}, "neighbours": {"Mn": "7 Ge (1 at 2.47, 3 at 2.55 and 3 at 2.71 Å) and 6 Mn at 2.98 Å", "Ge": "7 Mn (1 at 2.47, 3 at 2.55 and 3 at 2.71 Å)"}, "shortest_distances_of_other_pairs_Å": {"Ge–Ge": 3.0}, "lowest_mixture_of_other_formulas": [{"formula": "Mn5Ge3", "space_group": "P6_3/mcm", "share_of_atoms": 0.8, "formation_energy_eV_per_atom": -0.193, "structure_is_from": "the Materials Project"}, {"formula": "Ge", "share_of_atoms": 0.2}], "energy_above_that_mixture_meV_per_atom": 88}, "measured": ["The measured magnetic order is ferromagnetic, twisted into a helix with a pitch of 29 Å, at 10 K, by neutron diffraction, on a polycrystal (quoted by Martin et al., arXiv:1602.01756, 2016).", "The measured ordered moment of its Mn atoms is 1.81 μB, in a model of a helix of constant moment, at 1.8 K, by neutron diffraction, on a powder (Pomjakushin et al., arXiv:2209.15468, 2022).", "The measured Curie temperature is 170 K, to a helix with a pitch of 29 Å, on a polycrystal (quoted by Martin et al., arXiv:1602.01756, 2016).", "The measured Sommerfeld coefficient is 16 mJ/K² per mole of formula units (quoted by Tsvyashchenko et al., arXiv:1509.08249, 2015).", "A real order can be non-collinear, or repeat over a longer distance than any of the few arrangements that are calculated.", "An ordered moment that is measured by neutrons includes the orbital part, and in an antiferromagnet is lowered by zero-point fluctuations of the spins, while a calculated one is the spin within a sphere.", "Measured: saturation moment per atom 0.95 μB (B20, in a saturating field, 5 K, approximate; field-induced technical saturation above about 13 T, helimagnet, magnetization curves).", "Measured: saturation moment per atom 1 μB (cubic B20 (FeSi type), ceramic, high-field magnetisation)."], "structure": {"cell": {"a": 4.855}, "sites": [["Mn", "4a", 0.3619, 0.3619, 0.3619], ["Ge", "4a", 0.6558, 0.6558, 0.6558]], "relaxed_in": "r²SCAN", "before_relaxation": {"source": "a calculated one from the Materials Project", "space_group": "P2_13", "cell": {"a": 4.725}, "sites": [["Mn", "4a", 0.3629, 0.3629, 0.3629], ["Ge", "4a", 0.6576, 0.6576, 0.6576]]}}, "notes_on_the_results": {"notes": ["Another structure of this formula, one built by analogy with a form of NiGe, in space group P6_3/mmc, lies 57 meV per atom below the crystal. That structure has a formation energy of −0.124 eV per atom and 16.4 Å³ per atom, and is listed with 8 atoms in its primitive cell. On its own mesh of k-points, that structure's gap is zero in r²SCAN (a full calculation may find another magnetic order).", "The relaxed crystal is itself among the listed phases, one from the Materials Project, and the Materials Project or the COD lists a sample in its space group.", "In its magnetic order, a distortion strains the crystal by up to 1.0% and shifts atoms by up to 0.04 Å, which is averaged out in the structure that is given."]}, "run_times": {"relaxation_and_ground_state": ["r²SCAN single point, 5 runs (8 atoms): from 10 s (432 k-points, light settings) to 95 s (432 k-points, spin-polarised, light settings) on 4 vCPUs, summing to 3.5 min.", "r²SCAN single point, 11 runs (spin-polarised): from 19 s (16 atoms, 6×6×6 k-mesh, light settings) to 2.0 min (16 atoms, 432 k-points) on 16 vCPUs, summing to 9.2 min.", "r²SCAN relaxation, 4 runs (spin-polarised): from 33 s (8 atoms, 432 k-points, 6 steps) to 5.0 min (8 atoms, 432 k-points, 9 steps) on 16 vCPUs, summing to 11 min.", "r²SCAN single point with band energies (16 atoms, 432 k-points, bands at 286 k-points, spin-polarised): 2.4 min on 16 vCPUs (AMD EPYC).", "Together these used 6.2 vCPU-hours."]}}